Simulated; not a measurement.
{"formula": "RbZnF3", "space_group": "P6_3/mmc", "property": "Seebeck coefficient against doping and temperature", "of": {"carriers": "electrons"}, "method": {"name": "Boltzmann equation at a constant relaxation time, on r²SCAN's bands with spin–orbit coupling", "program": "The DFT code and BoltzTraP2 26.3.1", "known_error": "In our only tests with gaps over 1 eV in r²SCAN, on three oxides and TiCoSb, whose gaps reach 2.2 eV, it fell short of all 14 measured coefficients, typically by a third. Our checks add no k-points between the lines that a note describes, so a value can occasionally be off by several times what they show, above all where many bands cross near an edge, as in a supercell."}, "notes": ["Each mass is that of one parabolic band with as many electrons and the same conductivity or Seebeck coefficient.", "The values without an axis are for grains of all orientations side by side.", "While one sign of carrier conducts, the coefficient depends on how the relaxation time changes with energy, and not on its length. The second set of values has scattering in proportion to the density of states, which in doped crystals missed measurements by more, nearly always falling short, and sometimes had the wrong sign.", "The highest power factor is sought among the dopings of 10¹⁷ to 10²¹ per cm³ that give the coefficient the carriers' own sign, and leave the Fermi level within 0.5 eV of the gap.", "Doping only moves the Fermi level in the static crystal's bands, which is crude at 10²¹ per cm³. Phonon drag and polarons are left out, and whether the crystal can be so doped or so heated isn't calculated.", "The remaining notes are on the crystal's structure and ground state.", "The gap of a halide in r²SCAN is typically 25 to 35% too narrow, by our tests."], "caution": "Some of these results are doubtful; see the notes after them.", "values": {"net_doping_per_cm3": [1e+18, 1e+19, 1e+20, 1e+21], "seebeck_coefficient_microvolt_per_K": {"300 K": [-397, -207, -65, null], "600 K": [-488, -293, -121, null], "900 K": [-542, -345, -162, null]}, "seebeck_coefficient_with_scattering_by_density_of_states_microvolt_per_K": {"300 K": [-353, -167, -42, null], "600 K": [-442, -248, -86, null], "900 K": [-494, -298, -121, null]}, "seebeck_coefficient_by_axis_microvolt_per_K": {"a": {"300 K": [-397, -207, -66, null], "600 K": [-488, -292, -120, null], "900 K": [-541, -344, -161, null]}, "c": {"300 K": [-397, -208, -65, null], "600 K": [-489, -294, -123, null], "900 K": [-543, -347, -164, null]}}, "conductivity_over_relaxation_time_1e18_per_ohm_m_s": {"300 K": [0.059, 0.58, 5.7, null], "600 K": [0.058, 0.58, 5.6, null], "900 K": [0.057, 0.57, 5.6, null]}, "conductivity_over_relaxation_time_by_axis_1e18_per_ohm_m_s": {"a": {"300 K": [0.06, 0.59, 5.8, null], "600 K": [0.058, 0.58, 5.7, null], "900 K": [0.057, 0.57, 5.6, null]}, "c": {"300 K": [0.057, 0.57, 5.5, null], "600 K": [0.056, 0.56, 5.5, null], "900 K": [0.056, 0.56, 5.5, null]}}, "fermi_level_above_the_conduction_band_bottom_eV": {"300 K": [-0.05, 0.01, 0.16, null], "600 K": [-0.16, -0.04, 0.14, null], "900 K": [-0.29, -0.11, 0.12, null]}, "conductivity_mass_in_electron_masses": {"300 K": [0.48, 0.48, 0.5, null], "600 K": [0.49, 0.49, 0.5, null], "900 K": [0.5, 0.5, 0.51, null]}, "seebeck_mass_in_electron_masses": {"300 K": [0.47, 0.47, 0.48, null], "600 K": [0.48, 0.48, 0.49, null], "900 K": [0.48, 0.49, 0.49, null]}, "highest_power_factor_over_relaxation_time_1e10_W_per_m_K2_s": {"300 K": 2.9, "600 K": 8.2, "900 K": 15}, "doping_at_that_power_factor_per_cm3": {"300 K": 3e+19, "600 K": 9e+19, "900 K": 2e+20}, "seebeck_coefficient_at_that_power_factor_microvolt_per_K": {"300 K": -130, "600 K": -128, "900 K": -133}, "gap_of_these_bands_eV": 5.03}, "structure": {"cell": {"a": 5.889, "c": 14.405}, "sites": [["Rb", "2b", 0, 0, 0.25], ["Rb", "4f", "1/3", "2/3", 0.0957], ["Zn", "2a", 0, 0, 0], ["Zn", "4f", "1/3", "2/3", 0.6536], ["F", "6h", 0.5167, 0.0334, 0.25], ["F", "12k", 0.1656, 0.3312, 0.5799]], "relaxed_in": "r²SCAN", "starting_structure": "a measured one from the Crystallography Open Database"}, "ground_state": {"method": "r²SCAN", "program": "dft", "energy_above_hull_meV_per_atom": 0, "magnetic_order": "none"}, "notes_on_the_results": {"notes": ["The bands have a gap of 5.03 eV, against a gap of 5.04 eV without spin–orbit coupling.", "The sums count the calculated bands' states within 1.2 eV of the band edges, with BoltzTraP2's limit on the Fermi function's argument (fd._FD_XMAX) set to 60. For the second set, our script finds the mean squared velocity at each energy in bins of 0.005 meV, on up to eight randomly shifted k-meshes.", "BoltzTraP2 interpolated the bands from 112 k-points that symmetry leaves distinct, and misses further points near the edges by about 1 meV. The crystal's lattice planes lie up to 14.4 Å apart, so each k-point near a band edge was put on a line of 12 across the zone, at right angles to those planes. As a check, the sums were repeated with lines of half as many, and with a Fourier series that is smoother from one line to the next, each time with other random shifts. That changes the given tables of Seebeck coefficients and conductivities by 2% or less, with a coefficient's size taken as at least 86 μV/K and at most 500.", "A null Seebeck coefficient at one doping is where the Fermi level would lie over 0.5 eV beyond the gap, which wasn't calculated."]}, "run_times": {"this_property": ["r²SCAN+SOC single point with band energies, 3 runs (30 atoms, 32 k-points): from 28 s (bands at 10 k-points) to 59 s (bands at 41 k-points) on 16 vCPUs (Intel Xeon), summing to 2.1 min.", "r²SCAN+SOC single point with band energies (30 atoms, 32 k-points, bands at 79 k-points): 3.4 min on 16 vCPUs (Intel Xeon).", "BoltzTraP2, band interpolation and Boltzmann transport, 3 runs (30 atoms, 14 bands): from 22 s to 23 s (both of those: 112 irreducible k-points) on 4 vCPUs (AMD EPYC), summing to 68 s.", "Together these used 92 vCPU-minutes."]}}